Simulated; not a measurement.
{"formula": "Sc2CrRu3", "space_group": "P6_3/mmc", "property": "Bader charges", "method": {"name": "r²SCAN, with Bader's analysis of the density", "program": "our DFT code", "known_error": "In our tests on over 100 crystals, our DFT code's and VASP's mean charges of an element differed by 0.01 e in the median, and by about 0.3 e at most, in perchlorates, where our DFT code's match a calculation with all the electrons."}, "notes": ["A Bader charge is not an oxidation state: in a salt it's usually smaller, and in an alloy it also counts how the atoms share the space.", "Our own script averages the atoms' charges, and gives any maximum of the density on a bond between two like atoms of a non-metal or metalloid to those atoms.", "Electrons between the atoms, as in an electride, count as an atom's unless the density has a maximum there.", "The remaining notes are on the crystal's structure and ground state.", "r²SCAN puts the magnetic metals Cr, Fe and Co too low in energy beside many of their compounds, so one that has been made can seem unstable, most of all where that element is among its competing phases.", "r²SCAN can give a metal moments that are too large, or that the real one lacks, and can choose the wrong order."], "values": {"mean_charges_e": {"Sc": 1.55, "Cr": 0.37, "Ru": -1.16}, "mean_basin_volumes_Å3": {"Sc": 10.8, "Cr": 13.0, "Ru": 20.5}}, "structure": {"cell": {"a": 5.219, "c": 8.15}, "sites": [["Sc", "4f", "1/3", "2/3", 0.0663], ["Cr", "2a", 0, 0, 0], ["Ru", "6h", 0.8281, 0.6562, 0.25]], "relaxed_in": "r²SCAN", "starting_structure": "a calculated one from the Alexandria database"}, "ground_state": {"method": "r²SCAN", "program": "our DFT code", "energy_above_hull_meV_per_atom": 50, "magnetic_order": "antiferromagnetic"}, "run_times": {"this_property": ["Our DFT code, r²SCAN single point with Bader charges (12 atoms, 600 k-points, spin-polarised): 29 s on 16 vCPUs (AMD EPYC)."]}}